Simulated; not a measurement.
{"formula": "Ta2NbMo5", "space_group": "I4/mmm", "property": "optical response and colour of a metal", "method": {"name": "r²SCAN", "program": "dft", "known_error": "In our tests on 21 metals, its reflectance near 633 nm missed the measured one by 4 percentage points in the median, but by 19 to 28 in copper, TiN and AuAl₂, and in an earlier test by 38 in VN."}, "notes": ["The spectrum is that of independent particles, without local fields or spin–orbit coupling. The free electrons' damping isn't calculated, but taken as 0.1 eV. The transitions between bands are smeared by 0.1 eV, and their lifetimes, which would smooth peaks and dips, are left out.", "A reflectance is a flat surface's at normal incidence, and the colour is that of its mirror reflection in daylight. They and ε are means over polarisations. The film is free-standing and has that mean ε, and the sunlight is AM1.5G. The sphere is far smaller than the wavelength, and a value for a range is a mean over photon energy.", "The lowest plasmon is taken as the first energy at which ε₁ rises through zero with an ε₂ under 2, or under 5 if that zero is sharp. The strongest peak of energy loss can lie far higher. Over 8 eV ε₁ often grazes zero, so the plasmon can be many eV wide, and another zero could have counted. Its energy hasn't been tested against measurement."], "structure": {"cell": {"a": 4.527, "c": 12.791}, "sites": [["Ta", "4e", 0, 0, 0.2495], ["Nb", "2a", 0, 0, 0], ["Mo", "2b", 0, 0, 0.5], ["Mo", "8g", 0, 0.5, 0.1234]], "relaxed_in": "r²SCAN", "starting_structure": "a calculated one from the Alexandria database"}, "values": {"unscreened_plasma_energy_of_free_electrons_eV": 7.55, "least_unscreened_plasma_energy_over_polarisations_eV": 7.34, "polarisation_of_plasmon_and_onset": "none, as they are those of the mean ε", "lowest_plasmon_eV": 11.36, "interband_onset_eV": null, "reflectance_percent": {"450 nm": 56, "550 nm": 54, "633 nm": 58, "650 nm": 59}, "permittivity_at_633_nm": {"ε1": -3.3, "ε2": 21}, "interband_ε2": {"0.5 eV": 34, "0.75 eV": 33, "1 eV": 31, "1.25 eV": 34, "1.5 eV": 33, "2 eV": 20, "3 eV": 21, "5 eV": 19}, "plasmonic_quality_−ε1/ε2_at_633_nm": 0.16, "colour_CIELAB": {"L*": 79, "a*": 2, "b*": -1, "C*": 2}, "sunlight_absorbed_by_an_opaque_piece_percent": 34, "daylight_through_a_10_nm_film_percent": 20, "width_of_hyperbolic_range_eV": 0.0, "absorption_of_a_small_sphere_in_water_um2_per_um3": {"400 to 700 nm": 11, "700 to 1350 nm": 3.9}, "mean_interband_ε2_from_800_to_2500_nm": 33}, "ground_state": {"method": "r²SCAN", "program": "dft", "energy_above_hull_meV_per_atom": 16, "magnetic_order": "none"}, "notes_on_the_results": {"notes": ["The free electrons' plasma energy is 7.55 eV (7.7 across c and 7.3 along c). The mean ε₁ first rises through zero at 2.11 eV, but with an ε₂ of 21 that is too damped to count as a plasmon. The lowest zero that is sharp, or has little loss, is the plasmon at 11.36 eV.", "The mean ε₂ of the transitions between bands is already over 1 at 0.3 eV, the lowest energy that is looked at, so no onset is given. A clear window, in which it stays under 1 just above the plasmon, is looked for only where the plasmon lies under 5 eV.", "The absorption of a small sphere of it in water has no strong, clear peak between 0.5 and 5 eV, but rises to 27 μm² per μm³ by 5 eV. The sphere's plasmon needs ε₁ near −3.5 and a small ε₂.", "From 2.68 eV to 2.90 eV, ε₁ is negative for one polarisation and positive for another, and that is the widest of several such stretches. But to count as hyperbolic it has to be larger in size than ε₂ in both, and no such range is 0.05 eV wide. Within that stretch it comes nearest at 2.76 eV, where ε is 0.76 + 23i across c and −0.44 + 24i along c."]}, "run_times": {"this_property": ["r²SCAN single point with independent-particle optics (8 atoms, 512 k-points, 136 bands, k·p interpolation between the k-points): 1.9 min on 4 vCPUs (AMD EPYC)."]}}